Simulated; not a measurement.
{"formula": "V4O3F9", "space_group": "C2", "property": "refractive index and optical absorption", "method": {"name": "r²SCAN+U by independent particles, moved to HSE06's gap, without excitons, local fields, phonons or spin–orbit coupling", "program": "dft", "known_error": "We have no test on magnets, and in our tests on 54 other crystals with direct gaps over 1.2 eV, it missed the refractive index measured below the gap by 3% on average."}, "notes": ["HSE06 can hold up moments and open a false gap in a compound that is really a metal, as many with one d electron or a mixed valence are.", "The onsets share the error of HSE06's gap. In our tests on seven magnetic oxides of Ti or V, HSE06's gap was 0.9 to 2.2 eV wider than the measured one.", "The remaining notes are on the crystal's structure and ground state.", "In our tests on five chlorides and bromides, the gap in r²SCAN with a U was up to 1.5 eV too narrow. We have tested no fluoride, whose gap may be several eV too narrow.", "r²SCAN+U can choose the wrong magnetic order, or give one to a crystal that really has none.", "A U can give moments to a compound with one d electron that really has none, as it does the metal SrVO₃, and VO₂, whose ions really pair."], "caution": "Some of these results are doubtful; see the notes after them.", "structure": {"cell": {"a": 9.252, "b": 5.111, "c": 8.854, "beta": 108.22}, "sites": [["V", "4c", 0.1126, 0, 0.879], ["V", "4c", 0.1191, 0.4568, 0.3708], ["O", "2a", 0, 0.0741, 0], ["O", "4c", 0.0108, 0.2037, 0.2959], ["F", "2b", 0, 0.5856, 0.5], ["F", "4c", 0.0035, 0.6882, 0.201], ["F", "4c", 0.2388, 0.8999, 0.7473], ["F", "4c", 0.2434, 0.7855, 0.4485], ["F", "4c", 0.2465, 0.2929, 0.9499]], "relaxed_in": "r²SCAN+U (U = 1 eV on V)", "starting_structure": "a calculated one from the Materials Project"}, "values": {"refractive_index_at_long_wavelengths": 2.03, "electronic_permittivity": 4.13, "refractive_index_at_589_nm": 1.95, "refractive_index_at_589_nm_by_polarisation": {"at 9° from c": 1.45, "along b": 2.15, "nearly perpendicular to the bc plane": 2.23}, "birefringence_at_long_wavelengths": 0.249, "birefringence_at_589_nm": 0.78, "abbe_number": null, "onset_of_direct_absorption_at_1_per_μm_eV": 2.03, "onset_above_band_gap_eV": 0.03, "onset_of_direct_absorption_at_10_per_μm_eV": 2.05, "direct_absorption_at_589_nm_per_μm": 5.2, "efficiency_of_an_ideal_solar_cell_0.5_μm_thick_by_direct_absorption_percent": 14.9}, "ground_state": {"method": "r²SCAN+U", "program": "dft", "energy_above_hull_meV_per_atom": 5, "magnetic_order": "antiferromagnetic"}, "notes_on_the_results": {"notes": ["Every transition is moved up by 1.05 eV, which makes the least direct gap 2.03 eV, as in HSE06. The band gap in HSE06 is 2.00 eV, and without phonons nothing is absorbed between the two.", "The transition across r²SCAN+U's least direct gap is weak: its Kane energy 2|p|²/m is 0.03 eV, as a mean over polarisations. No transition at that point up to 3.0 eV higher has a mean Kane energy of 1 eV. But absorption is strong just above that gap, so the transition across the least direct gap doesn't describe the edge.", "The polarisations' onsets lie close together: their spread, from where one reaches 1 per μm to where all do, is 0.03 eV.", "Up to 9 eV, the mean ε₂, smoothed by 0.1 eV, has 5 peaks, of which the lowest in energy and the most prominent are 0.88 at 2.1 eV, 7.7 at 2.5 eV, 3.7 at 3.2 eV and 2.9 at 6.5 eV.", "Light of 589 nm lies above the direct gap, so the index there is the real part of a complex one, which we haven't tested and which can change fast with the wavelength. The mean index rises by 1.1288 from 656 to 486 nm, for an Abbe number of 0.9, which doesn't count, since the crystal absorbs at or near those wavelengths.", "The mean indices, the absorption, its onsets and the efficiency are from n and k averaged over the three principal polarisations, whose permittivities are the eigenvalues of the complex tensor. The electronic permittivity is the mean of those eigenvalues in the static limit, and so needn't be the mean index squared. At 589 nm the three polarisations have indices of 1.49, 2.15 and 2.21, and coefficients 4πk/λ of 14, 0.20 and 1.1 per μm. The principal polarisations aren't all linear here, so their indices differ from those of linear ones, which give the birefringence. Where the polarisations differ much, a real film or powder can be far from their mean, depending on its grains' size and orientation.", "Sunlight (AM1.5G) offers 14.6 mA/cm² above the band gap of 2.00 eV, of which a film 500 nm thick on a mirror, with no reflection at its front, absorbs 9.6. With only the radiative loss of a perfect absorber with that gap, a film's efficiency would be 14.9%. That is as uncertain as the absorption near the edge.", "At photon energies where a polarisation has a negative ε₁ and an ε₂ under 0.05, it reflects light and hardly absorbs it, so its k counts as zero in the absorption, the onsets and the efficiency. That holds for a uniform film, and for these smeared lines, which have no far tails. Lines with tails could absorb much of that light, and so could a film of very fine grains, unless all three ε₁ are negative. Counting that k would raise the efficiency from 14.9 to 16.2%.", "The shift exceeds the gap that it corrects, so the strength of the absorption near the edge is uncertain. Where that absorption is strong, the index is uncertain too, even at long wavelengths. In a magnet one shift for all transitions is crude, and those within an ion's own shell, which colour many such crystals, are missing."]}, "run_times": {"this_property": ["HSE06 single point with band energies (32 atoms, 16 k-points, bands at 6 k-points, spin-polarised): 2.4 min on 16 vCPUs (AMD EPYC).", "r²SCAN+U single point with independent-particle optics, 2 runs (32 atoms, 108 k-points, spin-polarised): 1.8 min (1 k-point for the optics, 81 empty bands) and 47 min (129 empty bands, k·p interpolation between the k-points) on 16 vCPUs (AMD EPYC).", "Together these used 14 vCPU-hours."]}}